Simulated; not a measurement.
{"formula": "LaMgGe2", "space_group": "I4_1/amd", "property": "relaxed structure and formation energy", "method": {"name": "r²SCAN", "program": "dft", "known_error": "On alloys and other crystals with few anions or none in our tests, it missed measured formation enthalpies by 0.05 eV per atom and volumes by 1.5% on average. Its competing phases and elements may have used any of our builds. Put on one zero, their energies agreed within 0.13 meV per atom in nine of ten, but about one magnetic run in fifty ended in another state."}, "notes": ["A learned potential took the relaxation's first steps, and DFT finished it. No distortion of lower symmetry was looked for, except any that an order of spins or orbitals brings, so the crystal may be unstable against one.", "The hull is built from a list of measured and predicted phases of these elements, in the same method. Most of those were relaxed by a learned potential and then loosely by DFT, which in a few left the potential's cell as it was.", "The states at the Fermi level are averaged over about 0.1 eV.", "A label such as Ge1 counts that element's sites, in the structure's order.", "The formation energy is relative to double hcp La, hcp Mg and diamond Ge.", "Our list of phases has no other structure of this formula, so none was compared."], "values": {"formation_energy_eV_per_atom": -0.686, "energy_above_hull_meV_per_atom": 9, "cohesive_energy_eV_per_atom": 4.04, "band_gap_eV": 0.0, "states_at_fermi_level_per_eV_per_atom": 0.23, "unenhanced_sommerfeld_coefficient_mJ_per_K2_per_mol_of_atoms": 0.55, "density_g_per_cm3": 5.59, "volume_Å3_per_atom": 22.91, "magnetic_order": "none", "dimensions_of_bonding": 3, "is_polar": false, "nearest_neighbours_Å": {"Ge–Ge": 2.43, "Mg–Ge": 2.8, "La–Ge": 3.25}, "neighbours": {"La": "10 Ge (2 at 3.25, 4 at 3.32 and 4 at 3.36 Å) and 4 Mg (2 at 3.63 and 2 at 3.64 Å)", "Mg": "4 Ge (2 at 2.80 and 2 at 2.81 Å), 4 Mg at 3.11 Å and 4 La (2 at 3.63 and 2 at 3.64 Å)", "Ge1": "3 Ge (1 at 2.43 and 2 at 2.47 Å) and 6 La (2 at 3.25 and 4 at 3.36 Å)", "Ge2": "1 Ge at 2.43 Å, 4 Mg (2 at 2.80 and 2 at 2.81 Å) and 4 La at 3.32 Å"}, "lowest_mixture_of_other_formulas": [{"formula": "La3Ge5", "space_group": "Fdd2", "share_of_atoms": 0.526, "formation_energy_eV_per_atom": -0.855, "structure_is_from": "the Materials Project"}, {"formula": "Mg2Ge", "space_group": "Fm-3m", "share_of_atoms": 0.276, "formation_energy_eV_per_atom": -0.351, "structure_is_from": "the Materials Project"}, {"formula": "La4Mg5Ge6", "space_group": "Cmc2_1", "share_of_atoms": 0.197, "formation_energy_eV_per_atom": -0.749}], "energy_above_that_mixture_meV_per_atom": 9}, "structure": {"origin_choice": 2, "cell": {"a": 4.4, "c": 37.871}, "sites": [["La", "8e", 0, 0.25, 0.2985], ["Mg", "8e", 0, 0.25, 0.1251], ["Ge", "8e", 0, 0.25, 0.7647], ["Ge", "8e", 0, 0.25, 0.829]], "relaxed_in": "r²SCAN", "before_relaxation": {"source": "a calculated one, made by putting other elements into a structure from the Materials Project or the Crystallography Open Database and relaxing it with the learned potential PET-OMat", "space_group": "I4_1/amd", "origin_choice": 2, "cell": {"a": 4.385, "c": 38.548}, "sites": [["La", "8e", 0, 0.25, 0.2991], ["Mg", "8e", 0, 0.25, 0.1251], ["Ge", "8e", 0, 0.25, 0.7656], ["Ge", "8e", 0, 0.25, 0.8299]]}}, "notes_on_the_results": {"notes": ["The relaxed crystal is itself among the listed phases, one built by analogy with a form of LaMgSi₂.", "No moments survive from a start with parallel spins.", "Its electrons could fill whole bands, but these overlap the next by at least 0.89 eV."]}, "run_times": {"relaxation_and_ground_state": ["The learned potential PET-MAD, first guess at the structure, which DFT may not use (16 atoms): 13 s on 4 vCPUs (AMD EPYC).", "r²SCAN single point, 4 runs (16 atoms): from 16 s (121 k-points, light settings) to 31 s (121 k-points, spin-polarised, light settings) on 4 vCPUs (AMD EPYC), summing to 98 s.", "r²SCAN relaxation, 2 runs (16 atoms): 14 s (121 k-points, 5 steps) and 17 s (256 k-points, 4 steps) on 16 vCPUs (AMD EPYC).", "r²SCAN single point with band energies (16 atoms, 243 k-points, bands at 91 k-points): 16 s on 16 vCPUs (AMD EPYC).", "Together these used 20 vCPU-minutes."]}}